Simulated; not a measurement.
{"formula": "MnCoP2", "space_group": "P2_1/m", "property": "Bader charges", "method": {"name": "r²SCAN, with Bader's analysis of the density", "program": "our DFT code", "known_error": "In our tests on over 100 crystals, our DFT code's and VASP's mean charges of an element differed by 0.01 e in the median, and by about 0.3 e at most, in perchlorates, where our DFT code's match a calculation with all the electrons."}, "notes": ["A Bader charge is not an oxidation state: in a salt it's usually smaller, and in an alloy it also counts how the atoms share the space.", "Our own script averages the atoms' charges, and gives any maximum of the density on a bond between two like atoms of a non-metal or metalloid to those atoms.", "Electrons between the atoms, as in an electride, count as an atom's unless the density has a maximum there.", "The remaining notes are on the crystal's structure and ground state.", "r²SCAN puts the magnetic metals Cr, Fe and Co too low in energy beside many of their compounds, so one that has been made can seem unstable, most of all where that element is among its competing phases.", "r²SCAN can give a metal moments that are too large, or that the real one lacks, and can choose the wrong order."], "structure": {"cell": {"a": 5.098, "b": 3.202, "c": 5.708, "beta": 90.42}, "sites": [["Mn", "2e", 0.0011, 0.25, 0.197], ["Co", "2e", 0.5006, 0.25, 0.2951], ["P", "2e", 0.1933, 0.25, 0.5714], ["P", "2e", 0.6894, 0.25, 0.9227]], "relaxed_in": "r²SCAN", "starting_structure": "a calculated one from the Open Quantum Materials Database"}, "values": {"mean_charges_e": {"Mn": 0.67, "Co": 0.23, "P": -0.45}, "mean_basin_volumes_Å3": {"Mn": 9.2, "Co": 9.7, "P": 13.9}}, "ground_state": {"method": "r²SCAN", "program": "our DFT code", "energy_above_hull_meV_per_atom": 52, "magnetic_order": "antiferromagnetic"}, "run_times": {"this_property": ["Our DFT code, r²SCAN single point with Bader charges (16 atoms, 500 k-points, spin-polarised): 62 s on 16 vCPUs (AMD EPYC)."]}}